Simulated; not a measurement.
{"formula": "Li3Sr2PaSe6", "space_group": "C2/m", "property": "electric field gradients and quadrupole couplings", "method": {"name": "r²SCAN+rVV10", "program": "dft", "known_error": "In our tests on 74 crystals, 83 quadrupole couplings of various elements lay typically 10% from the measured ones, and within 25% four times in five, though small ones can be far off."}, "notes": ["The gradients are for atoms at rest. Vzz is the tensor's principal value of largest size. A coupling is the size of eQVzz/h, for the isotope's tabulated quadrupole moment Q (Stone, IAEA, INDC(NDS)-0833, 2021). A site's number counts its element's sites in the structure's order. The gradients are calculated with harder PAW data than usual, which can change the gradients at elements other than Pa by about a tenth.", "Spin–orbit coupling is left out, which can move the gradients at and beside Pa. In our tests it moved some heavy elements' by next to nothing, and Bi's in Bi₂Se₃ by over half.", "The remaining notes are on the crystal's structure and ground state.", "Few compounds of Pa have been made, so a missing competing phase is likelier than usual.", "The gap in r²SCAN+rVV10 is typically 20 to 30% too narrow, by our tests.", "With spin–orbit coupling a gap in r²SCAN+rVV10 is usually too narrow, so it needn't be nearer the real one than the gap without."], "caution": "Some of these results are doubtful; see the notes after them.", "values": {"sites": {"Li1": {"Vzz_1e21_V_per_m2": 0.069, "asymmetry": 0.22, "isotope": "7Li", "quadrupole_coupling_size_MHz": 0.067, "highest_NQR_line_MHz": 0.034}, "Li2": {"Vzz_1e21_V_per_m2": -0.069, "asymmetry": 0.41, "isotope": "7Li", "quadrupole_coupling_size_MHz": 0.066, "highest_NQR_line_MHz": 0.034}, "Sr": {"Vzz_1e21_V_per_m2": 1.76, "asymmetry": 0.63, "isotope": "87Sr", "quadrupole_coupling_size_MHz": 13.0, "highest_NQR_line_MHz": 2.09}, "Pa": {"Vzz_1e21_V_per_m2": -0.86, "asymmetry": 0.04, "Vzz_axis": "at 75° to its shortest bond (to Se)"}, "Se1": {"Vzz_1e21_V_per_m2": 1.3, "asymmetry": 0.98}, "Se2": {"Vzz_1e21_V_per_m2": 1.09, "asymmetry": 0.12}}}, "structure": {"cell": {"a": 7.309, "b": 12.975, "c": 6.817, "beta": 109.74}, "sites": [["Li", "2a", 0, 0, 0], ["Li", "4g", 0, 0.3631, 0], ["Sr", "4h", 0, 0.1706, 0.5], ["Pa", "2d", 0, 0.5, 0.5], ["Se", "4i", 0.2655, 0, 0.7475], ["Se", "8j", 0.2326, 0.3497, 0.7608]], "relaxed_in": "r²SCAN+rVV10", "starting_structure": "a calculated one from the Alexandria database"}, "ground_state": {"method": "r²SCAN+rVV10", "program": "dft", "energy_above_hull_meV_per_atom": 21, "magnetic_order": "none"}, "notes_on_the_results": {"notes": ["Where the asymmetry is near 1, Vzz's sign and axis say little."]}, "run_times": {"this_property": ["r²SCAN+rVV10 single point with electric field gradients (12 atoms, 135 k-points, 800 eV cutoff): 54 s on 16 vCPUs (Intel Xeon)."]}}